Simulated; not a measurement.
{"formula": "ZnTa2O6", "space_group": "P4_2/mnm", "property": "point defect", "of": {"defect": "N on O's site", "site": ["O", "4f", 0.3109, 0.3109, 0]}, "method": {"name": "HSE06 supercell at one k-point, with the atoms held where r²SCAN left them after a search in PBEsol, and corrected for its size", "program": "VASP 6.6.1, with our DFT code for the band gap and the permittivities, and pydefect 0.10.1 for the correction", "known_error": "Only two deep acceptors' levels were checked, which were 0.06 and 0.13 eV deeper than measured."}, "notes": ["Charges from +1 to −1 were calculated, in a supercell of 72 atoms whose images lie 9.5 Å apart. There, at one mean-value k-point, away from Γ, VASP relaxed nine defect structures with PBEsol, and then, with r²SCAN, the best at each charge that the defect held. A relaxation stops, often at its first step in the second functional, once it is predicted to gain under 4 meV more in the first or 8 meV in the second, and that gain is counted. One that runs out of steps may have up to 50 meV left. The size correction (after Kumagai and Oba) uses a static permittivity of 38 to 40 by axis. Of two sites it is on the one that is lowest at a charge of −1, by 0.20 eV in PBEsol. Its other charges were started only there, and on another site its levels may differ.", "Each charge's spin was chosen in PBEsol, at a k-point that splits degenerate levels, so a higher one may be the true one. Only the nearest neighbours are listed, so longer bonds may be left out.", "In such a compound of Ta, HSE06's gap may be too wide as well as too narrow, and the levels' depths err with it.", "The remaining notes are on the crystal's structure and ground state.", "In a wide-gap oxide of Ti, V, Nb, Ta, Mo or W, the gap in r²SCAN is typically 0 to 15% below the measured edge of absorption, by our tests."], "caution": "Some of these results are doubtful; see the notes after them.", "structure": {"cell": {"a": 4.739, "c": 9.188}, "sites": [["Zn", "2a", 0, 0, 0], ["Ta", "4e", 0, 0, 0.332], ["O", "4f", 0.3109, 0.3109, 0], ["O", "8j", 0.2957, 0.2957, 0.323]], "relaxed_in": "r²SCAN", "starting_structure": "a calculated one from the Materials Cloud three-dimensional crystals database, as copied in the data set Massive Atomic Diversity"}, "values": {"host_band_gap_eV": 4.47, "stable_charges": [1, 0, -1], "transition_levels": [{"charges": "+1/0", "above_valence_band_eV": 0.81, "below_conduction_band_eV": 3.66}, {"charges": "0/-1", "above_valence_band_eV": 1.43, "below_conduction_band_eV": 3.04}]}, "ground_state": {"method": "r²SCAN", "program": "our DFT code", "energy_above_hull_meV_per_atom": 7, "magnetic_order": "none"}, "notes_on_the_results": {"notes": ["VASP then ran HSE06 on three of the defect's structures and on the perfect cell, with the atoms held. Those are the states that were stable in r²SCAN or might become so, and the hybrid hasn't tested any other charge. The valence-band top is the perfect cell's highest level, moved by r²SCAN's step from its k-point to the true top, and the gap of 4.5 eV is HSE06's by our DFT code. These values leave out spin–orbit coupling, which narrows the ground state's gap by 0.02 eV.", "As the Fermi level rises through the gap, the defect's charge goes from +1 to 0, then −1. (+1/0) lies 0.81 eV above the valence-band top and 3.66 eV below the conduction-band bottom. (0/−1) lies 1.43 eV above the valence-band top and 3.04 eV below the conduction-band bottom.", "Counting from the valence-band top, the study from r²SCAN's energies, in the same gap, has (+1/0) at 0.98 eV; (0/−1) at 1.45 eV.", "At a charge of −1, it has 2 Ta at 1.93 Å and 1 Zn at 2.01 Å, where O had 2 Ta at 2.00 Å and 1 Zn at 2.08 Å. At a charge of 0, with one unpaired electron and 74% of the atoms' spin on one N, it has 1 Zn at 2.01 Å and 2 Ta at 2.09 Å, where O had 2 Ta at 2.00 Å and 1 Zn at 2.08 Å. At a charge of +1, with two unpaired electrons and 63% of the atoms' spin on one N, it has 1 Zn at 2.05 Å and 2 Ta at 2.18 Å, where O had 2 Ta at 2.00 Å and 1 Zn at 2.08 Å.", "At a charge of −1, HSE06 leaves a force of 0.8 eV/Å, net of any in the perfect cell, on an atom, so that state might gain up to some tenths of an eV by relaxing.", "The remaining notes are on the crystal's structure and ground state.", "The crystal lies 7 meV per atom above another structure of this formula, a measured one (COD 2002311) in space group Pbcn."]}, "run_times": {"this_property": ["Our DFT code, r²SCAN single point (18 atoms, 75 k-points): 10 s on 4 vCPUs (AMD EPYC).", "Our DFT code, HSE06 single point with band energies (18 atoms, 32 k-points, bands at 1 k-point): 25 s on 16 vCPUs (AMD EPYC).", "Our DFT code, r²SCAN single point with band energies (18 atoms, 108 k-points, bands at 4 k-points): 9 s on 4 vCPUs (AMD EPYC).", "Our DFT code, r²SCAN DFPT Γ-point phonons, permittivity and Born charges with their ground state (18 atoms, 75 k-points, further k-points of its own for the field's response): 22 s on 16 vCPUs (AMD EPYC).", "pydefect, finite-size charge corrections, 10 runs: 2 to 3 s each on 4 vCPUs (AMD EPYC), summing to 27 s.", "Its runs, timed or not, include those on the perfect crystal, and the semilocal search for the defect's structures."]}}